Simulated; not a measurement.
{"formula": "Nb2Pd3Se8", "space_group": "Pbam", "property": "self-trapping of a carrier as a small polaron", "of": {"carrier": "hole"}, "method": {"name": "r²SCAN supercell at one k-point, searched from several distortions in PBEsol, with the carrier's self-interaction avoided by taking its energy from an orbital of the distorted, neutral cell and its forces from a run with a twentieth of it", "program": "VASP 6.6.1, with our DFT code for the permittivities", "known_error": "In 34 cases in oxides and halides, of which only three were free holes, it agreed with measurement on whether a carrier traps itself."}, "notes": ["Only a few of the crystal's bonds and sites were distorted, so a trap elsewhere isn't ruled out."], "values": {"trapping_energy_eV": 0.0}, "structure": {"cell": {"a": 11.029, "b": 15.384, "c": 3.592}, "sites": [["Pd", "2a", 0, 0, 0], ["Pd", "4g", 0.1398, 0.2776, 0], ["Nb", "4h", 0.2, 0.8776, 0.5], ["Se", "4g", 0.0316, 0.8427, 0], ["Se", "4g", 0.2227, 0.0011, 0], ["Se", "4h", 0.0672, 0.3756, 0.5], ["Se", "4h", 0.2341, 0.7131, 0.5]], "relaxed_in": "r²SCAN", "starting_structure": "a calculated one from the Materials Project"}, "ground_state": {"method": "r²SCAN", "program": "our DFT code", "energy_above_hull_meV_per_atom": 0, "magnetic_order": "none"}, "notes_on_the_results": {"notes": ["The supercell has 78 atoms, and its images lie 10.8 Å apart. In that cell, at one mean-value k-point, away from Γ, VASP relaxed six starting distortions with PBEsol, in which none bound the hole, and then the likeliest of them with r²SCAN. In r²SCAN, at that k-point, the undistorted cell's highest filled orbital is 53% on Se, 24% on Nb and 23% on Pd, counting only what lies within spheres about the atoms.", "No self-trapped hole was found. From the likeliest starting structure it spread too far to count as localised in both functionals, even when the forces that it exerts on the atoms were artificially increased. So the trapping energy is given as 0. A large polaron, wider than the cell, isn't ruled out.", "A starting distortion around a single atom was calculated for Se, Pd and Nb. A lower state may have been missed, since the starting structures covered two of the four sites of Se and one of the two sites of Pd.", "The remaining notes are on the crystal's structure and ground state.", "At its size, the gap in r²SCAN is typically 20 to 40% too narrow, by our tests, and can be under half the real one."]}, "run_times": {"this_property": ["Our DFT code, r²SCAN single point (26 atoms, 20 k-points): 37 s on 4 vCPUs (Intel Xeon).", "Our DFT code, r²SCAN DFPT Γ-point phonons, permittivity and Born charges with their ground state (26 atoms, 72 k-points, further k-points of its own for the field's response): 11 min on 16 vCPUs (Intel Xeon)."]}}